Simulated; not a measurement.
{"formula": "ZnPt2RhO6", "space_group": "Cmmm", "property": "plasma frequency and Fermi velocity", "method": {"name": "r²SCAN", "program": "The DFT code and BoltzTraP2 26.3.1", "known_error": "In our tests on 28 metals, its plasma frequencies missed the measured ones by 13% in the median and were mostly too high, most of all in the magnets Fe and FeSn, at 1.7 and 2.6 times the measured."}, "notes": ["BoltzTraP2 interpolated the bands from 2200 irreducible k-points. The sums over the Fermi surface are at 300 K, without spin–orbit coupling. The plasma frequency is Drude's, unscreened. All electrons are taken to have one mean free path λ, which isn't calculated. Correlations that make electrons heavier are left out.", "These are the figures of the magnetic order that is given, and can change much with that order.", "The remaining notes are on the crystal's structure and ground state.", "Without a U, r²SCAN can turn an insulating oxide or halide with moments into a metal.", "r²SCAN can give a metal moments that are too large, or that the real one lacks, and can choose the wrong order."], "caution": "The crystal's structure or ground state is in some doubt; see the notes after the results.", "structure": {"cell": {"a": 7.1, "b": 10.022, "c": 3.121}, "sites": [["Zn", "2a", 0, 0, 0], ["Pt", "4f", 0.25, 0.25, 0.5], ["Rh", "2b", 0.5, 0, 0], ["O", "4j", 0, 0.1487, 0.5], ["O", "8p", 0.2067, 0.3719, 0]], "relaxed_in": "r²SCAN", "starting_structure": "a calculated one from the Open Quantum Materials Database"}, "values": {"plasma_frequency_eV": 2.17, "rms_fermi_velocity_1e5_m_per_s": 2.33, "resistivity_times_mean_free_path_1e-16_ohm_m2": 35.1, "lowest_plasma_frequency_eV": 0.75, "highest_plasma_frequency_eV": 3.52, "resistivity_times_mean_free_path_along_best_axis_1e-16_ohm_m2": 16.8, "resistivity_times_mean_free_path_along_worst_axis_1e-16_ohm_m2": 109, "spin_polarisation_of_current_percent": 11}, "ground_state": {"method": "r²SCAN", "program": "dft", "energy_above_hull_meV_per_atom": 69, "magnetic_order": "ferromagnetic", "kind_of_order_is_decided_in_this_method": false}, "notes_on_the_results": {"notes": ["The plasma frequency is 3.52 eV along c, 1.07 along a and 0.75 along b, with a root mean square of 2.17.", "The resistivity times λ is 16.8 × 10⁻¹⁶ Ω m² along c, 60.4 along a and 109 along b, with a harmonic mean of 35.1.", "The mean plasma frequency is 1.61 eV for the majority spin and 1.44 eV for the minority spin, which add in squares. In these sums the two spins have 0.02 and 0.35 states per eV and atom, with root-mean-square velocities of 7.32 and 1.60 × 10⁵ m/s. With one relaxation time, the current's spin polarisation is 11%, in favour of the majority spin.", "The remaining notes are on the crystal's structure and ground state.", "The magnetic order is undecided, since the lowest states are too close to rank with confidence."]}, "run_times": {"this_property": ["r²SCAN single point with band energies, 9 runs (10 atoms, 768 k-points, spin-polarised): from 18 s (bands at 120 k-points) to 35 s (bands at 784 k-points) on 16 vCPUs, summing to 3.7 min.", "BoltzTraP2, band interpolation and Boltzmann transport, 4 runs (10 atoms, 5 bands): from 5 s (120 irreducible k-points) to 30 s (2,200 irreducible k-points) on 4 vCPUs (AMD EPYC), summing to 48 s.", "Together these used 62 vCPU-minutes."]}}